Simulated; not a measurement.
{"formula": "In2HfO5", "space_group": "Pnma", "property": "phonon spectrum", "method": {"name": "harmonic phonons by finite displacements in r²SCAN", "program": "The DFT code for the forces and phonopy 4.13 for the interpolation, with our own scripts for the force constants and sums", "known_error": "In our tests of r²SCAN on insulators without moments, the highest optical frequency at Γ, without any longitudinal shift, was typically 1.3% from the measured one (91 crystals) and the entropy at 298 K 1.2% (62), with nine in ten within about 6 and 4%, but one soft polar mode was 30% too low."}, "notes": ["The force constants are from frozen waves at 8 distinct wavevectors, on a superlattice that is at least 7 Å across.", "The LO–TO splitting is from Born charges and ε∞ found by perturbation theory with r²SCAN.", "On a superlattice under 10 Å across the displacements may be off by 5% or more, since it has few of the long waves on which they rest.", "The sums over the modes are given whether or not the crystal survives to each temperature, and leave out anharmonicity and thermal expansion.", "An instability between the calculated wavevectors could be missed, as could a weak one to a uniform strain.", "The Debye temperature is that of a Debye spectrum with the same mean frequency, and can lie far from the usual one, which rests on the sound waves.", "The dispersion's lines are in the reciprocal axes of the conventional cell, and run from Γ up to the wave that doubles the primitive cell. A point with * is interpolated, which is least sure for the lowest branches, and can make a real mode imaginary. At ζ = 0 the longitudinal modes have their shift for that direction. On a superlattice under 10 Å across, a low mode with * can be off by half or more, as one was in our test of HfVGe. Only the lowest and the highest modes are listed, and … stands for the rest.", "Wavevectors q are in the reciprocal axes of the conventional cell.", "The values leave out spin–orbit coupling.", "The remaining notes are on the crystal's structure and ground state.", "The gap of an oxide of Zn, Cd, In or tetravalent Sn in r²SCAN is often half the real one."], "structure": {"cell": {"a": 7.367, "b": 3.629, "c": 15.323}, "sites": [["In", "4c", 0.0967, 0.25, 0.0859], ["In", "4c", 0.1698, 0.25, 0.7408], ["Hf", "4c", 0.1123, 0.25, 0.4231], ["O", "4c", 0.2643, 0.25, 0.3173], ["O", "4c", 0.3576, 0.25, 0.5012], ["O", "4c", 0.3711, 0.25, 0.15], ["O", "4c", 0.408, 0.25, 0.9668], ["O", "4c", 0.4316, 0.25, 0.6787]], "relaxed_in": "r²SCAN", "starting_structure": "a calculated one from the Alexandria database"}, "values": {"has_imaginary_modes": false, "highest_frequency_cm-1": 921, "optical_frequencies_at_gamma_cm-1": [47, 50, 59, 62, 87, 89, 89, 90, 91, 93, 95, 97, 102, 104, 106, 108, 115, 119, 121, 122, 124, 127, 132, 137, 143, 150, 164, 167, 176, 179, 189, 194, 196, 202, 216, 227, 232, 238, 238, 248, 249, 249, 252, 254, 261, 271, 275, 292, 314, 323, 325, 327, 330, 333, 338, 340, 346, 364, 373, 373, 380, 380, 391, 413, 413, 416, 441, 457, 460, 460, 466, 467, 482, 485, 496, 532, 533, 534, 543, 558, 562, 583, 591, 619, 622, 701, 721, 721, 724, 732, 739, 827, 827], "frequencies_at_zone_boundary_cm-1": {"q = (0, 0, 1/2)": [27, 27, 30, 30, 61, 61, 79, 79, 80, 80, 88, 88, 89, 89, 102, 102, 104, 104, 115, 115, 118, 118, 119, 119, 140, 140, 141, 141, 159, 159, 178, 178, 183, 183, 195, 195, 218, 218, 222, 222, 238, 238, 248, 248, 249, 249, 266, 266, 268, 268, 304, 304, 324, 324, 330, 330, 342, 342, 351, 351, 375, 375, 376, 376, 390, 390, 415, 415, 448, 448, 460, 460, 467, 467, 482, 482, 500, 500, 534, 534, 548, 548, 572, 572, 589, 589, 621, 621, 721, 721, 726, 726, 737, 737, 827, 827], "q = (0, 1/2, 0)": [58, 58, 63, 63, 95, 95, 97, 97, 102, 102, 108, 108, 112, 112, 124, 124, 134, 134, 136, 136, 148, 148, 155, 155, 164, 164, 171, 171, 176, 176, 183, 183, 205, 205, 216, 216, 227, 227, 232, 232, 242, 242, 242, 242, 288, 288, 299, 299, 303, 303, 313, 313, 322, 322, 346, 346, 358, 358, 363, 363, 365, 365, 392, 392, 418, 418, 435, 435, 443, 443, 454, 454, 460, 460, 466, 466, 492, 492, 511, 511, 530, 530, 535, 535, 548, 548, 554, 554, 659, 659, 671, 671, 920, 920, 921, 921], "q = (0, 1/2, 1/2)": [58, 58, 63, 63, 95, 95, 96, 96, 102, 102, 110, 110, 115, 115, 117, 117, 135, 135, 137, 137, 145, 145, 151, 151, 167, 167, 172, 172, 177, 177, 187, 187, 201, 201, 217, 217, 226, 226, 233, 233, 243, 243, 244, 244, 288, 288, 289, 289, 306, 306, 317, 317, 324, 324, 339, 339, 359, 359, 364, 364, 368, 368, 394, 394, 414, 414, 436, 436, 441, 441, 458, 458, 461, 461, 464, 464, 492, 492, 510, 510, 531, 531, 534, 534, 548, 548, 554, 554, 659, 659, 671, 671, 920, 920, 921, 921], "q = (1/2, 0, 1/2)": [59, 59, 65, 65, 70, 70, 72, 72, 75, 75, 84, 84, 92, 92, 97, 97, 117, 117, 121, 121, 128, 128, 132, 132, 135, 135, 138, 138, 151, 151, 171, 171, 186, 186, 208, 208, 223, 223, 233, 233, 237, 237, 249, 249, 254, 254, 264, 264, 289, 289, 295, 295, 325, 325, 334, 334, 353, 353, 358, 358, 365, 365, 374, 374, 389, 389, 415, 415, 420, 420, 428, 428, 459, 459, 481, 481, 534, 534, 535, 535, 550, 550, 566, 566, 614, 614, 615, 615, 713, 713, 721, 721, 735, 735, 827, 827], "q = (1/2, 0, 0)": [59, 59, 63, 63, 68, 68, 74, 74, 75, 75, 80, 80, 99, 99, 100, 100, 111, 111, 121, 121, 124, 124, 128, 128, 138, 138, 143, 143, 152, 152, 170, 170, 187, 187, 203, 203, 227, 227, 233, 233, 237, 237, 244, 244, 254, 254, 271, 271, 288, 288, 296, 296, 325, 325, 333, 333, 354, 354, 359, 359, 365, 365, 366, 366, 397, 397, 415, 415, 418, 418, 428, 428, 458, 458, 481, 481, 532, 532, 539, 539, 546, 546, 568, 568, 608, 608, 623, 623, 711, 711, 721, 721, 736, 736, 827, 827], "q = (1/2, 1/2, 1/2)": [67, 67, 67, 67, 94, 94, 94, 94, 109, 109, 109, 109, 121, 121, 121, 121, 130, 130, 130, 130, 152, 152, 152, 152, 154, 154, 154, 154, 184, 184, 184, 184, 203, 203, 203, 203, 215, 215, 215, 215, 239, 239, 239, 239, 293, 293, 293, 293, 312, 312, 312, 312, 351, 351, 351, 351, 364, 364, 364, 364, 383, 383, 383, 383, 404, 404, 404, 404, 440, 440, 440, 440, 459, 459, 459, 459, 518, 518, 518, 518, 538, 538, 538, 538, 547, 547, 547, 547, 665, 665, 665, 665, 920, 920, 920, 920], "q = (1/2, 1/2, 0)": [68, 68, 68, 68, 93, 93, 93, 93, 110, 110, 110, 110, 121, 121, 121, 121, 133, 133, 133, 133, 148, 148, 148, 148, 155, 155, 155, 155, 184, 184, 184, 184, 201, 201, 201, 201, 219, 219, 219, 219, 236, 236, 236, 236, 293, 293, 293, 293, 314, 314, 314, 314, 349, 349, 349, 349, 367, 367, 367, 367, 382, 382, 382, 382, 405, 405, 405, 405, 439, 439, 439, 439, 460, 460, 460, 460, 518, 518, 518, 518, 538, 538, 538, 538, 547, 547, 547, 547, 665, 665, 665, 665, 920, 920, 920, 920]}, "dispersion_cm-1": {"(ζ, 0, 0)": {"ζ = 0": [0, 0, 0, 47, 50, 59, 62, 87, 89, 89, 90, 91, 95, 96, 97, 103, 105, "…", 721, 729, 732, 739, 827, 827], "ζ = 1/4*": [33, 36, 56, 59, 61, 65, 67, 79, 81, 81, 85, 86, 90, 96, 100, "…", 721, 721, 736, 737, 827, 827], "ζ = 1/2": [59, 59, 63, 63, 68, 68, 74, 74, 75, 75, 80, 80, 99, 99, 100, 100, 111, 111, 121, 121, 124, 124, 128, 128, 138, 138, 143, 143, 152, 152, "…", 623, 623, 711, 711, 721, 721, 736, 736, 827, 827]}, "(0, ζ, 0)": {"ζ = 0": [0, 0, 0, 47, 50, 59, 62, 87, 89, 89, 90, 92, 93, 95, 97, 102, 104, "…", 724, 732, 739, 823, 827, 827], "ζ = 1/4*": [52, 57, 65, 68, 70, 72, 75, 85, 98, 100, 102, 102, 106, 115, 116, "…", 695, 868, 878, 882, 883], "ζ = 1/2": [58, 58, 63, 63, 95, 95, 97, 97, 102, 102, 108, 108, 112, 112, 124, 124, 134, 134, 136, 136, 148, 148, 155, 155, 164, 164, 171, 171, 176, 176, "…", 554, 554, 659, 659, 671, 671, 920, 920, 921, 921]}, "(0, 0, ζ)": {"ζ = 0": [0, 0, 0, 47, 50, 61, 62, 87, 89, 89, 90, 91, 93, 96, 97, 102, 103, "…", 724, 730, 732, 739, 827, 827], "ζ = 1/4*": [14, 16, 31, 39, 43, 68, 69, 80, 87, 88, 88, 90, 91, 97, 99, "…", 724, 728, 734, 738, 827, 827], "ζ = 1/2": [27, 27, 30, 30, 61, 61, 79, 79, 79, 79, 88, 88, 89, 89, 102, 102, 104, 104, 115, 115, 118, 118, 119, 119, 140, 140, 141, 141, 159, 159, "…", 621, 621, 721, 721, 726, 726, 737, 737, 827, 827]}}, "density_of_states": {"bin_width_cm-1": 50, "percent_of_modes": [1, 10, 15, 10, 10, 6, 8, 8, 6, 6, 8, 3, 1, 3, 1, 0, 1, 1, 1]}, "mean_frequency_cm-1": 323, "mean_frequency_by_element_cm-1": {"In": 151, "Hf": 174, "O": 422}, "debye_temperature_of_the_mean_frequency_K": 620, "widest_gap_cm-1": 36, "branch_groups": [{"branches": 88, "range_cm-1": [0, 623], "kinetic_energy_percent": {"O": 59, "In": 27, "Hf": 13}}, {"branches": 8, "range_cm-1": [659, 921], "kinetic_energy_percent": {"O": 97}}], "zero_point_energy_meV_per_atom": 60.1, "vibrational_free_energy_meV_per_atom": {"50 K": 60, "100 K": 58, "200 K": 46, "298 K": 27, "600 K": -69, "1000 K": -253}, "vibrational_entropy_J_per_K_mol_atoms": {"50 K": 1.9, "100 K": 6.4, "200 K": 15.2, "298 K": 22.5, "600 K": 37.8, "1000 K": 50.0}, "isochoric_heat_capacity_J_per_K_mol_atoms": {"50 K": 4.0, "100 K": 9.3, "200 K": 16.4, "298 K": 19.9, "600 K": 23.4, "1000 K": 24.3}, "isochoric_specific_heat_at_298_K_J_per_g_K": 0.325, "mean_on_site_force_constant_N_per_m": {"In": 196, "Hf": 487, "O": 201}, "rms_displacement_along_one_axis_at_298_K_Å": {"In": 0.076, "Hf": 0.062, "O": 0.089}, "rms_displacement_along_one_axis_at_0_K_Å": {"In": 0.035, "Hf": 0.028, "O": 0.058}, "rms_displacement_by_axis_at_298_K_Å": {"In": {"a": 0.079, "b": 0.072, "c": 0.077}, "Hf": {"a": 0.068, "b": 0.051, "c": 0.066}, "O": {"a": 0.094, "b": 0.085, "c": 0.088}}}, "ground_state": {"method": "r²SCAN", "program": "dft", "energy_above_hull_meV_per_atom": 109, "magnetic_order": "none"}, "notes_on_the_results": {"notes": ["The optical frequencies at Γ are without the shift of the longitudinal modes, which takes none above the highest.", "The zone's boundary is listed only where a wave doubles the cell. The softest mode there has 45% of its kinetic energy on In, 39% on Hf and 16% on O, and moves the atoms mostly along b."]}, "run_times": {"this_property": ["r²SCAN single point, 130 runs: from 26 s (32 atoms, 96 k-points) to 2.9 min (64 atoms, 48 k-points) on 16 vCPUs, summing to 2.4 h.", "r²SCAN DFPT permittivity and Born charges with their ground state (32 atoms, 36 k-points, further k-points of its own for the field's response): 78 s on 16 vCPUs (AMD EPYC).", "phonopy, phonon spectrum and thermal properties from given force constants (32 atoms): 12 s on 4 vCPUs (Intel Xeon).", "phonopy, phonon density of states from given force constants (32 atoms): 2 s on 4 vCPUs (Intel Xeon).", "phonopy, phonon dispersion from given force constants (32 atoms): 2 s on 4 vCPUs (Intel Xeon).", "Together these used 39 vCPU-hours."]}}